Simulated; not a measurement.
{"formula": "Ba2AsTe5", "space_group": "Cm", "property": "plasma frequency and Fermi velocity", "method": {"name": "r²SCAN+rVV10", "program": "The DFT code and BoltzTraP2 26.3.1", "known_error": "In our tests on 28 metals, its plasma frequencies missed the measured ones by 13% in the median and were mostly too high, most of all in the magnets Fe and FeSn, at 1.7 and 2.6 times the measured."}, "notes": ["BoltzTraP2 interpolated the bands from 545 irreducible k-points. The sums over the Fermi surface are at 300 K, without spin–orbit coupling. The plasma frequency is Drude's, unscreened. All electrons are taken to have one mean free path λ, which isn't calculated. Correlations that make electrons heavier are left out."], "structure": {"cell": {"a": 8.738, "b": 11.598, "c": 7.228, "beta": 127.01}, "sites": [["Ba", "4b", 0, 0.2441, 0], ["As", "2a", 0.45, 0, 0.5536], ["Te", "2a", 0.1167, 0, 0.5426], ["Te", "2a", 0.2656, 0, 0.0113], ["Te", "2a", 0.7326, 0, 0.0003], ["Te", "4b", 0.0085, 0.2645, 0.5032]], "relaxed_in": "r²SCAN+rVV10", "starting_structure": "a calculated one from the Alexandria database"}, "values": {"plasma_frequency_eV": 3.46, "rms_fermi_velocity_1e5_m_per_s": 7.69, "resistivity_times_mean_free_path_1e-16_ohm_m2": 35.3, "lowest_plasma_frequency_eV": 1.1, "highest_plasma_frequency_eV": 5.23, "resistivity_times_mean_free_path_along_best_axis_1e-16_ohm_m2": 18.1, "resistivity_times_mean_free_path_along_worst_axis_1e-16_ohm_m2": 249}, "ground_state": {"method": "r²SCAN+rVV10", "program": "dft", "energy_above_hull_meV_per_atom": 102, "magnetic_order": "none"}, "notes_on_the_results": {"notes": ["The plasma frequency is 5.23 eV along b, 2.72 normal to the ab plane and 1.10 along a, with a root mean square of 3.46. On their own k-mesh, these sums have 0.28 states per eV and atom at the Fermi level.", "The resistivity times λ is 18.1 × 10⁻¹⁶ Ω m² along b, 38.8 normal to the ab plane and 249 along a, with a harmonic mean of 35.3."]}, "run_times": {"this_property": ["r²SCAN+rVV10 single point with band energies, 5 runs (8 atoms, 168 k-points): from 25 s (bands at 205 k-points) to 41 s (bands at 545 k-points) on 16 vCPUs (AMD EPYC), summing to 2.6 min.", "BoltzTraP2, band interpolation and Boltzmann transport, 3 runs (8 atoms, 3 bands): from 4 s (84 irreducible k-points) to 4 s (545 irreducible k-points) on 4 vCPUs (AMD EPYC), summing to 12 s.", "Together these used 43 vCPU-minutes."]}}